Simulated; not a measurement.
{"step": "TiCl* → Ti* + Cl*", "face": "C54-TiSi₂(111)", "about": "Part of a network of reactions for the thermal atomic layer deposition of TiSi2 on itself. The slab was cut from the crystal at rev-vdW-DF2's lattice (a = 4.805, b = 8.267, c = 8.541 Å), and is 6.9 Å thick, with its lowest 42% of atoms held and Si outermost. In rev-vdW-DF2 it had the lowest surface energy of 26 endings of 9 low-index faces that aren't polar, each in its smallest cell, at chemical potentials midway between those of the film's equilibria with its two neighbouring solids. In rev-vdW-DF2's tests of this slab with Cl, CO and an adatom, a finer k-mesh than the energies' moved an energy of adsorption by up to 0.01 eV (1.1%), a wider cell (where the site was the same) by 0.006 eV (0.5%), and more held layers by 0.04 eV (3.5%), where the percentages are of those energies' mean size. The film is taken to be this form of the crystal, though it may grow in another, or be amorphous.", "method": "Plane-wave PAW DFT in our DFT code. rev-vdW-DF2 made the structures and vibrations, from starts that learned potentials proposed, and r²SCAN+rVV10, optB88-vdW and RPBE are single points on those structures. optB88-vdW is close kin to rev-vdW-DF2, so their agreement shows little, and RPBE has no dispersion, so it binds large fragments too weakly. A star marks what is adsorbed. Each fragment is alone in its cell on a clean face, where a film that grows is crowded and rough. Energies are electronic, with no zero-point energy unless they say so. The slab is Ti24Si48, with its lowest 30 atoms held, in a cell of 1.36 nm² by 22.5 Å, with a dipole correction. Its k-mesh is 2×2 shifted for structures and 3×3 for energies, which are extrapolated from a Gaussian smearing of 0.2 eV. Each energy had a search for lower electronic states. rev-vdW-DF2's also tested for a magnet, and the other methods have spin only where it found one. Wavenumbers are with the slab held still, so by the reduced mass the stretch of a bond to one of its atoms is too low, by up to about half where that atom is much the lighter. Reactants and products are each at their lowest found, and apart, from runs that aren't among those timed here. Atoms count as bonded within 1.22 times the sum of their covalent radii plus 0.1 Å, and hollows of different stacking aren't told apart.", "search": "The learned potential PET-MAD began 18 scans and 40 guesses with the bonds half made, and refined the lowest, which it also tried at 24 other places. Another learned potential climbed from 32 copies of the lowest tops. DFT tried 2 of the lowest paths, and a lower one may exist. Moves between sites and conformers are taken to be faster than the step. One calculator jumped between all these structures, which is the likely cause of any warning on its trajectory's energy.", "known_errors": ["Against 15 barriers of small molecules on Ru, Rh, Ir and NiAl, derived from measurements (three are those of functionals that match molecular beams, one of them RPBE), the mean absolute error was 0.41 eV (46% of the mean size) in rev-vdW-DF2, 0.50 (55%) in r²SCAN+rVV10, 0.35 (39%) in optB88-vdW and 0.16 (18%) in RPBE. On average rev-vdW-DF2 put the 7 from the gas 0.56 eV (77%) too low, the 5 splittings on the surface 0.29 eV (31%) too low and the 3 recombinations 0.28 eV (22%) too high. In rev-vdW-DF2, 29 differences between them of over 0.2 eV (0.87 on average) were 58% off, and 86% had the right sign. So rev-vdW-DF2 missed our pass mark (0.2 eV and 25%, with differences under 50% off and 85% right in sign). RPBE met it. Trends between faces are barely tested. No measured case had a halogen, a precursor or a large ligand, or was on Mo or a silicide.", "In all 26 whole reactions that were checked against tabulated enthalpies (of metal halides, carbonyls and RuO₄), all four methods put the way from the gaseous precursor to the film too far uphill, by a mean 1.6 to 1.9 eV a molecule (47% to 57% of the mean size). Their spread doesn't show this error, and how it's shared among the steps is unknown.", "A random 162 steps were searched again on PET-MAD alone, about three times as hard and from another seed. In rev-vdW-DF2 its top was over 0.1 eV lower (about 14% of a typical barrier) in 24, and that much higher in 11. Only 10 of the lower ones were converged saddles that lead to the products, and those were at most 0.5 eV lower.", "As a test of the program alone, VASP made r²SCAN+rVV10 single points on the same structures for 1099 steps of smaller fragments without spin. Its barriers differed from our DFT code's by a mean 0.004 eV (0.6% of their mean size), and by at most 0.03."], "outcome": "The top is a saddle that was converged on DFT's forces, with a negative curvature along its mode. DFT relaxations from its two sides gave the structures before and after it. Those could stop at 0.05 eV/Å, so either may be a shelf and no true minimum.", "top_above_the_reactants_eV": {"rev-vdW-DF2": 1.25, "r²SCAN+rVV10": 1.26, "optB88-vdW": 1.29, "RPBE": 1.39, "range": "0.14 eV, 11% of their mean size (0.04 eV without RPBE)"}, "reaction_energy_eV": {"rev-vdW-DF2": 1.13, "r²SCAN+rVV10": 1.09, "optB88-vdW": 1.18, "RPBE": 1.23, "range": "0.14 eV, 12% of their mean size (0.09 eV without RPBE)", "signs": "agree"}, "rates": {"about": "By transition-state theory, at kT/h over the highest in free energy of the top and the two sides, with no tunnelling, diffusion or count of equivalent paths. Where two fragments meet, a constant is per site, and is to be multiplied by both coverages. The adsorbate's atoms vibrate harmonically on a rigid slab, with imaginary modes and those under 50 cm⁻¹ raised to that, which understates the entropy of what is loosely bound.", "°C": [200, 300, 400], "forward": {"rev-vdW-DF2_zero_point_change_to_the_top_eV": -0.01, "rev-vdW-DF2_prefactor_over_the_top_at_300_°C_per_s": "1.4e+12", "log10_rate_constant_per_s": {"rev-vdW-DF2": [-1.1, 1.2, 2.9], "r²SCAN+rVV10": [-1.2, 1.2, 2.8], "optB88-vdW": [-1.4, 1.0, 2.6], "RPBE": [-2.5, 0.0, 1.9], "range": [1.4, 1.2, 1.0], "range_without_RPBE": [0.3, 0.2, 0.3]}}, "backward": {"rev-vdW-DF2_zero_point_change_to_the_top_eV": -0.01, "rev-vdW-DF2_prefactor_over_the_top_at_300_°C_per_s": "3.5e+12", "log10_rate_constant_per_s": {"rev-vdW-DF2": [11.3, 11.5, 11.7], "r²SCAN+rVV10": [10.8, 11.2, 11.4], "optB88-vdW": [11.5, 11.7, 11.8], "RPBE": [11.0, 11.3, 11.5], "range": [0.7, 0.5, 0.4], "range_without_RPBE": [0.7, 0.5, 0.4]}}}, "in_rev-vdW-DF2": {"apart": {"TiCl*": "Ti to 4 Si and 2 Ti", "Ti*": "Ti to 4 Si and 2 Ti", "Cl*": "Cl to 1 Si and 1 Ti"}, "along_the_path": {"before": {"eV_against_the_top_on_the_structures_mesh": -1.26, "parting_Ti1–Cl2_Å": 2.22, "bonded": "Ti to 4 Si and 2 Ti"}, "top": {"eV_against_the_top_on_the_structures_mesh": 0.0, "parting_Ti1–Cl2_Å": 3.52, "bonded": "Ti to 4 Si and 3 Ti; Cl to 1 Si and 1 Ti"}, "after": {"eV_against_the_top_on_the_structures_mesh": -0.14, "parting_Ti1–Cl2_Å": 4.26, "bonded": "Ti to 4 Si and 2 Ti; Cl to 1 Si and 1 Ti"}}, "at_the_top": {"bonds_to_the_slab_Å": {"Ti1–Ti(s)": [2.52, 3.32, 3.41], "Ti1–Si(s)": [2.58, 2.59, 2.71, 2.72], "Cl2–Ti(s)": [2.59], "Cl2–Si(s)": [2.6]}, "bader_charge_e": 0.35, "bader_charges_e": {"Ti1": 1.0, "Cl2": -0.65}, "work_function_eV": {"clean": 4.68, "with_it": 4.64}, "d_band_centre_of_the_bonded_atoms_when_clean_eV": 1.1, "moment_of_the_cell_μB": 0.82, "largest_move_of_a_slab_atom_Å": 0.18, "wavenumbers_cm-1": "105i 78 155 181 188 217", "structure_Å": "Ti1 0.00 0.00 0.58; Cl2 -3.17 -1.10 1.66; Ti(s) -0.10 0.10 -1.93; Ti(s) 2.85 -0.62 -1.00; Ti(s) -3.02 -0.60 -0.88; Si(s) -1.03 -2.14 -0.71; Si(s) 1.69 1.64 -0.47; Si(s) 1.28 -2.34 0.08; Si(s) -1.90 1.67 0.04; Si(s) -4.72 -2.31 -0.04"}}, "run_times": ["a search for a fragment's poses with the learned potential PET-MAD (74 atoms): 139 s on 16 vCPUs (AMD EPYC).", "a search for a step's saddles with the learned potential PET-MAD (74 atoms): 802 s on 16 vCPUs (AMD EPYC).", "rev-vdW-DF2 search for a saddle and its ends in our DFT code, with the learned potential PET-MAD choosing the steps, 2 runs (74 atoms): 571 to 3,844 s each on 16 vCPUs (AMD EPYC).", "rev-vdW-DF2 relaxation of a slab in our DFT code (72 atoms): 25 s on 16 vCPUs (AMD EPYC).", "rev-vdW-DF2 single point on a slab in our DFT code, with a search for lower electronic states, 3 runs (72 to 74 atoms): 15 to 256 s each on 16 vCPUs (AMD EPYC).", "r²SCAN+rVV10 single point on a slab in our DFT code, with a search for lower electronic states, 2 runs (72 to 74 atoms): 68 to 296 s each on 16 vCPUs (AMD EPYC).", "optB88-vdW single point on a slab in our DFT code, with a search for lower electronic states, 2 runs (72 to 74 atoms): 23 to 238 s each on 16 vCPUs (AMD EPYC).", "RPBE single point on a slab in our DFT code, with a search for lower electronic states, 2 runs (72 to 74 atoms): 31 to 183 s each on 16 vCPUs (AMD EPYC).", "searches for saddles and their ends with a learned potential, and not DFT (74 atoms): 20 s on one shared H100.", "rev-vdW-DF2 force constants of an adsorbate by finite differences in our DFT code (74 atoms): 333 s on 16 vCPUs (AMD EPYC)."]}